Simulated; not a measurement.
{"formula": "Co2NbSe3", "space_group": "P2_1/m", "property": "magnetic ground state among collinear orders", "method": {"name": "r²SCAN+rVV10", "program": "dft", "known_error": "On metals of V to Ni other than oxides and halides in our tests, it told rightly whether a magnet has a net moment or is an antiferromagnet in 82 of 96, made strong magnets' net moments 14% too large on average, and gave moments to 13 of 22 that have no magnetic order. Its competing phases and elements may have used any of our builds. Put on one zero, their energies agreed within 0.13 meV per atom in nine of ten, but about one magnetic run in fifty ended in another state."}, "notes": ["The moments are spins alone, and a site's is that within a sphere whose radius is about 0.4 of its atom's shortest bond.", "A label such as Co1 counts that element's sites, in the structure's order.", "Plain r²SCAN's moments in the antiferromagnetic metals that we tested were about right where the measured ones are large, but 1 to 2 μB too high where those are about 2 μB or less. Plain r²SCAN also gives moments, small or large, to many metals that have no magnetic order.", "r²SCAN puts the magnetic metals Cr, Fe and Co too low in energy beside many of their compounds, so this crystal's energy above the hull may be too high."], "caution": "Some of these results are doubtful; see the notes after them.", "values": {"magnetic_order": "antiferromagnetic", "kind_of_order_is_decided_in_this_method": false, "net_moment_μB_per_formula_unit": 0.0, "site_moments_μB": {"Co1": [1.35, -1.35], "Co2": [1.79, -1.79], "Nb": [0.18, -0.18], "Se2": [0.06, -0.06]}, "list_of_orders": [{"order": "spins opposed in none of the Co1–Co1 pairs at 2.45 Å, none of the Co2–Co2 pairs at 2.51 Å, all of the Co1–Co2 pairs at 3.96 Å and none at 5.67 Å", "energy_meV_per_magnetic_atom": -12.9}, {"order": "spins opposed in none of the Co1–Co1 pairs at 2.45 Å, none of the Co2–Co2 pairs at 2.51 Å, all of the Co1–Co2 pairs at 3.96 Å and all at 5.67 Å", "energy_meV_per_magnetic_atom": -10.6}, {"order": "the ground state's order (spins opposed in none of the Co1–Co1 pairs at 2.45 Å, all of the Co2–Co2 pairs at 2.51 Å, all of the Co1–Co2 pairs at 3.96 Å and none at 5.67 Å)", "energy_meV_per_magnetic_atom": -9.6}, {"order": "parallel spins", "energy_meV_per_magnetic_atom": 0}, {"order": "spins opposed in all of the Co1–Co1 pairs at 2.45 Å, none of the Co2–Co2 pairs at 2.51 Å, none of the Co1–Co2 pairs at 3.96 Å and none at 5.67 Å (0.7 to 1.7 μB on Co)", "energy_meV_per_magnetic_atom": 94}]}, "structure": {"cell": {"a": 6.967, "b": 3.623, "c": 9.639, "beta": 102.9}, "sites": [["Co", "2e", 0.0446, 0.25, 0.4282], ["Co", "2e", 0.6112, 0.25, 0.0844], ["Nb", "2e", 0.2089, 0.25, 0.7004], ["Se", "2e", 0.5657, 0.25, 0.8288], ["Se", "2e", 0.7278, 0.25, 0.4954], ["Se", "2e", 0.9612, 0.25, 0.1715]], "relaxed_in": "r²SCAN+rVV10", "starting_structure": "a calculated one from the Alexandria database"}, "ground_state": {"method": "r²SCAN+rVV10", "program": "dft", "energy_above_hull_meV_per_atom": 91}, "notes_on_the_results": {"notes": ["By their coarse meshes of k-points, the list's energies can be several meV off.", "The magnetic order is undecided, since the lowest states are too close to rank with confidence. One of them has a net moment of 0.7 μB per formula unit, and the values are for another. Spins are parallel out to 2.44 Å, and opposed in all of the Co2–Co2 pairs at 2.68 Å and in none of the Co1–Co1 pairs at 3.62 Å.", "This is the lowest state found from 36 collinear starts. The list's distances and energies, per Co, are from rougher runs with fewer k-points, on the structure relaxed from parallel spins. With the two compared states relaxed and with the full k-points, this state lies 34 meV per Co below parallel spins. The order that is lowest in the list ends 22 meV per Co above this one. The list leaves out further states, from −8.4 up.", "This order ends lower than in the list, after a relaxation that strains the crystal by up to 1.7% and shifts atoms by up to 0.15 Å.", "The ground state's bands, in r²SCAN+rVV10, touch or overlap only slightly, and that functional can close a real gap."]}}